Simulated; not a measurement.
{"formula": "MgIn2SnO6", "space_group": "R3", "property": "Seebeck coefficient against doping and temperature", "of": {"carriers": "electrons"}, "method": {"name": "Boltzmann equation at a constant relaxation time, on HSE06's bands with spin–orbit coupling, as our own script fitted them to its levels and r²SCAN's", "program": "The DFT code and BoltzTraP2 26.3.1", "known_error": "In our only tests with gaps over 1 eV in r²SCAN, on three oxides and TiCoSb, whose gaps reach 2.2 eV, it fell short of all 14 measured coefficients, typically by a third."}, "notes": ["BoltzTraP2 interpolated the bands from 206 k-points that symmetry leaves distinct, and misses further points near the edges by about 2 meV.", "Each mass is that of one parabolic band with as many electrons and the same conductivity or Seebeck coefficient.", "The values without an axis are for grains of all orientations side by side.", "While one sign of carrier conducts, the coefficient depends on how the relaxation time changes with energy, and not on its length. The second set of values has scattering in proportion to the density of states, which in doped crystals missed measurements by more, nearly always falling short, and sometimes had the wrong sign.", "The highest power factor is sought among the dopings of 10¹⁷ to 10²¹ per cm³ that give the coefficient the carriers' own sign, and leave the Fermi level within 0.5 eV of the gap.", "Doping only moves the Fermi level in the static crystal's bands, which is crude at 10²¹ per cm³. Phonon drag and polarons are left out, and whether the crystal can be so doped or so heated isn't calculated.", "The remaining notes are on the crystal's structure and ground state.", "The gap in r²SCAN is typically 20 to 30% too narrow, by our tests."], "caution": "Some of these results are doubtful; see the notes after them.", "structure": {"cell": {"a": 5.382, "c": 14.298}, "sites": [["Mg", "3a", 0, 0, 0], ["In", "3a", 0, 0, 0.2148], ["In", "3a", 0, 0, 0.7151], ["Sn", "3a", 0, 0, 0.5041], ["O", "9b", 0.0169, 0.7134, 0.6021], ["O", "9b", 0.0214, 0.3772, 0.7702]], "relaxed_in": "r²SCAN", "starting_structure": "a calculated one from the Alexandria database"}, "values": {"net_doping_per_cm3": [1e+18, 1e+19, 1e+20, 1e+21], "seebeck_coefficient_microvolt_per_K": {"300 K": [-320, -141, -37, null], "600 K": [-409, -218, -73, null], "900 K": [-463, -269, -104, null]}, "seebeck_coefficient_with_scattering_by_density_of_states_microvolt_per_K": {"300 K": [-272, -104, -21, null], "600 K": [-360, -174, -43, null], "900 K": [-412, -220, -66, null]}, "seebeck_coefficient_by_axis_microvolt_per_K": {"a": {"300 K": [-320, -141, -37, null], "600 K": [-409, -218, -73, null], "900 K": [-463, -269, -104, null]}, "c": {"300 K": [-320, -140, -37, null], "600 K": [-409, -218, -73, null], "900 K": [-463, -269, -104, null]}}, "conductivity_over_relaxation_time_1e18_per_ohm_m_s": {"300 K": [0.11, 1.1, 9.6, null], "600 K": [0.1, 1.0, 9.5, null], "900 K": [0.1, 1.0, 9.4, null]}, "conductivity_over_relaxation_time_by_axis_1e18_per_ohm_m_s": {"a": {"300 K": [0.11, 1.1, 9.8, null], "600 K": [0.11, 1.0, 9.7, null], "900 K": [0.1, 1.0, 9.5, null]}, "c": {"300 K": [0.1, 1.0, 9.3, null], "600 K": [0.1, 1.0, 9.2, null], "900 K": [0.098, 0.97, 9.0, null]}}, "fermi_level_above_the_conduction_band_bottom_eV": {"300 K": [-0.03, 0.06, 0.29, null], "600 K": [-0.12, 0.02, 0.28, null], "900 K": [-0.22, -0.03, 0.26, null]}, "conductivity_mass_in_electron_masses": {"300 K": [0.26, 0.27, 0.29, null], "600 K": [0.27, 0.27, 0.3, null], "900 K": [0.28, 0.28, 0.3, null]}, "seebeck_mass_in_electron_masses": {"300 K": [0.26, 0.26, 0.27, null], "600 K": [0.26, 0.26, 0.27, null], "900 K": [0.26, 0.26, 0.27, null]}, "highest_power_factor_over_relaxation_time_1e10_W_per_m_K2_s": {"300 K": 2.1, "600 K": 5.8, "900 K": 10}, "doping_at_that_power_factor_per_cm3": {"300 K": 1e+19, "600 K": 3e+19, "900 K": 6e+19}, "seebeck_coefficient_at_that_power_factor_microvolt_per_K": {"300 K": -130, "600 K": -132, "900 K": -134}, "gap_of_these_bands_eV": 3.45}, "ground_state": {"method": "r²SCAN", "program": "dft", "energy_above_hull_meV_per_atom": 19, "magnetic_order": "none"}, "notes_on_the_results": {"notes": ["The bands are r²SCAN's, corrected by a fit to HSE06's own levels at 54 k-points. Near the edges the fit misses a point that is left out of it by about 3 meV, on average.", "The bands have a gap of 3.45 eV, against a gap of 2.51 eV in r²SCAN with spin–orbit coupling.", "Within 0.3 eV of their bottom, the conduction bands have minima at Γ (one valley).", "A null Seebeck coefficient at one doping is where the Fermi level would lie over 0.5 eV beyond the gap, which wasn't calculated."]}, "run_times": {"this_property": ["r²SCAN+SOC single point with band energies, 4 runs (10 atoms, 98 k-points): from 7 s (bands at 6 k-points) to 32 s (bands at 150 k-points) on 16 vCPUs (Intel Xeon), summing to 67 s.", "Gaussian-process model of a hybrid's correction to the bands, 3 runs: 1 to 2 s each on 4 vCPUs (AMD EPYC), summing to 5 s.", "HSE06+SOC single point with band energies, 2 runs (10 atoms, 3×3×3 k-mesh, light settings): 65 s (bands at 20 k-points) and 1.8 min (bands at 28 k-points) on 16 vCPUs (AMD EPYC).", "BoltzTraP2, band interpolation and Boltzmann transport (10 atoms, 20 bands, 206 irreducible k-points): 12 s on 4 vCPUs (AMD EPYC).", "BoltzTraP2, band interpolation and search for valleys (10 atoms, 20 bands, 206 irreducible k-points): 4 s on 4 vCPUs (AMD EPYC).", "Together these used 65 vCPU-minutes."]}}